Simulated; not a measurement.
{"formula": "BaAl(BO3)F2", "space_group": "P-62c", "property": "Raman spectrum", "method": {"name": "harmonic modes at Γ, from force constants, Born charges and Raman tensors by perturbation theory in r²SCAN, with Placzek's formula for a powder's areas at 532 nm and 300 K, off resonance", "program": "The DFT code, with our own scripts for the modes, their symmetries and their areas", "known_error": "In our tests on 40 insulators, half of 110 measured Raman lines were met within 1.4%, and nine in ten within 7%; the line of largest area was the one that is measured strongest in 8 of 10 crystals (whose spectra we took from memory), and no efficiency was set against a measured one."}, "notes": ["Strongest means of largest area. Widths aren't calculated, and a narrow line may stand taller.", "Only a few kinds of bond are examined in naming a mode's motion, so it may also stretch others.", "The remaining notes are on the crystal's structure and ground state.", "The gap in r²SCAN is typically 20 to 30% too narrow, by our tests."], "caution": "Some of these results are doubtful; see the notes after them.", "values": {"lines_allowed_by_symmetry": 18, "strongest_line_cm-1": 471, "strongest_line_percent_of_area": 34, "strongest_line_efficiency_1e-9_per_cm_per_sr": 21, "total_efficiency_1e-9_per_cm_per_sr": 60, "lines": [{"frequency_cm-1": 80, "symmetry": "E″", "area_percent_of_strongest": 6, "kinetic_energy_and_motion": "Ba 96%"}, {"frequency_cm-1": 121, "symmetry": "E′", "area_percent_of_strongest": 7, "kinetic_energy_and_motion": "O 47%, Al 24%, F 18%; shifts BO₃ groups"}, {"frequency_cm-1": 122, "symmetry": "E′", "area_percent_of_strongest": 6, "kinetic_energy_and_motion": "Ba 46%, O 21%, F 18%"}, {"frequency_cm-1": 129, "symmetry": "E″", "area_percent_of_strongest": 81, "kinetic_energy_and_motion": "F 65%, O 33%"}, {"frequency_cm-1": 155, "symmetry": "E″", "area_percent_of_strongest": "<1", "kinetic_energy_and_motion": "F 61%, O 39%"}, {"frequency_cm-1": 248, "symmetry": "E′", "area_percent_of_strongest": 1, "kinetic_energy_and_motion": "F 66%, O 24%"}, {"frequency_cm-1": 272, "symmetry": "E′", "area_percent_of_strongest": 35, "kinetic_energy_and_motion": "F 79%, O 16%"}, {"frequency_cm-1": 346, "symmetry": "E″", "area_percent_of_strongest": 31, "kinetic_energy_and_motion": "O 69%, F 31%; turns BO₃ groups"}, {"frequency_cm-1": 362, "symmetry": "A1′", "area_percent_of_strongest": 1, "kinetic_energy_and_motion": "F 60%, O 40%"}, {"frequency_cm-1": 363, "symmetry": "E″", "area_percent_of_strongest": "<1", "kinetic_energy_and_motion": "O 59%, F 41%; turns BO₃ groups"}, {"frequency_cm-1": 471, "symmetry": "A1′", "area_percent_of_strongest": 100, "kinetic_energy_and_motion": "O 61%, F 39%; turns BO₃ groups"}, {"frequency_cm-1": 515, "symmetry": "E′", "area_percent_of_strongest": "<1", "kinetic_energy_and_motion": "Al 55%, O 38%"}, {"frequency_cm-1": 517, "symmetry": "E′", "area_percent_of_strongest": 3, "kinetic_energy_and_motion": "Al 55%, O 37%"}, {"frequency_cm-1": 746, "symmetry": "E′", "area_percent_of_strongest": "<1", "kinetic_energy_and_motion": "O 72%, Al 20%; bends BO₃ groups"}, {"frequency_cm-1": 747, "symmetry": "E′", "area_percent_of_strongest": "<1", "kinetic_energy_and_motion": "O 72%, Al 20%; bends BO₃ groups"}, {"frequency_cm-1": 986, "symmetry": "A1′", "area_percent_of_strongest": 16, "kinetic_energy_and_motion": "O 100%; stretches B–O symmetrically"}, {"frequency_cm-1": 1287, "symmetry": "E′", "area_percent_of_strongest": 2, "kinetic_energy_and_motion": "B 73%, O 27%; stretches B–O antisymmetrically"}, {"frequency_cm-1": 1289, "symmetry": "E′", "area_percent_of_strongest": 2, "kinetic_energy_and_motion": "B 73%, O 27%; stretches B–O antisymmetrically"}], "optical_modes_by_where_symmetry_allows_them": {"Raman": "3A1′ + 5E″", "infrared": "4A2″", "Raman and infrared": "10E′", "neither Raman nor infrared": "4A1″ + 4A2′"}, "mean_electronic_permittivity": 2.67}, "structure": {"cell": {"a": 4.887, "c": 9.373}, "sites": [["Ba", "2a", 0, 0, 0], ["Al", "2c", "1/3", "2/3", 0.25], ["B", "2d", "2/3", "1/3", 0.25], ["O", "6h", 0.3829, 0.0555, 0.25], ["F", "4f", "1/3", "2/3", 0.0538]], "relaxed_in": "r²SCAN", "starting_structure": "a measured one from the Crystallography Open Database"}, "ground_state": {"method": "r²SCAN", "program": "dft", "energy_above_hull_meV_per_atom": 0, "magnetic_order": "none"}, "notes_on_the_results": {"notes": ["The line at 129 cm⁻¹ is 81% as strong as the strongest, so a small error could make them change places.", "In the vibration at 471 cm⁻¹, with the largest move of an atom taken as 0.1 Å, the first-order changes of length include +0.02 Å for B–O (1.37 Å long), +0.07 Å for Al–O (1.79 Å long), +0.09 Å for Al–F (1.84 Å long), −0.02 Å for Ba–F (2.87 Å long) and −0.05 Å for Ba–O (2.93 Å long).", "Polar modes are given at their transverse frequencies, with only the Raman area that is scattered within about 15 cm⁻¹ of those. Their longitudinal and oblique waves scatter at other frequencies, up to 1383 cm⁻¹, and are left out of the lines, the total and the shares.", "A separate calculation of its harmonic spectrum, by frozen waves, found no imaginary mode at its own wavevectors.", "The remaining notes are on the crystal's structure and ground state.", "The crystal's relaxation began in space group P-6 with 16 atoms in the primitive cell, and ended within 0.03 Å of the higher symmetry of space group P-62c."]}, "run_times": {"this_property": ["r²SCAN DFPT Γ-point phonons, permittivity and Born charges with their ground state (16 atoms, 75 k-points, further k-points of its own for the field's response): 26 s on 16 vCPUs (AMD EPYC).", "r²SCAN DFPT Raman tensors and χ⁽²⁾ with their ground state (16 atoms, 32 k-points, further k-points of its own for the field's response): 25 s on 16 vCPUs (AMD EPYC).", "Together these used 14 vCPU-minutes."]}}